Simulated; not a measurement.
{"formula": "Sr2CuAg3Sn4", "space_group": "P-4m2", "property": "plasma frequency and Fermi velocity", "method": {"name": "r²SCAN", "program": "The DFT code and BoltzTraP2 26.3.1", "known_error": "In our tests on 28 metals, its plasma frequencies missed the measured ones by 13% in the median and were mostly too high, most of all in the magnets Fe and FeSn, at 1.7 and 2.6 times the measured."}, "notes": ["BoltzTraP2 interpolated the bands from 544 irreducible k-points. The sums over the Fermi surface are at 300 K, without spin–orbit coupling. The plasma frequency is Drude's, unscreened. All electrons are taken to have one mean free path λ, which isn't calculated. Correlations that make electrons heavier are left out."], "values": {"plasma_frequency_eV": 5.26, "rms_fermi_velocity_1e5_m_per_s": 8.18, "resistivity_times_mean_free_path_1e-16_ohm_m2": 14.9, "lowest_plasma_frequency_eV": 4.44, "highest_plasma_frequency_eV": 5.62, "resistivity_times_mean_free_path_along_best_axis_1e-16_ohm_m2": 13.0, "resistivity_times_mean_free_path_along_worst_axis_1e-16_ohm_m2": 21.2}, "structure": {"cell": {"a": 4.645, "c": 11.491}, "sites": [["Sr", "2g", 0, 0.5, 0.2369], ["Cu", "1a", 0, 0, 0], ["Ag", "1b", 0.5, 0.5, 0], ["Ag", "2g", 0, 0.5, 0.6432], ["Sn", "1c", 0.5, 0.5, 0.5], ["Sn", "1d", 0, 0, 0.5], ["Sn", "2g", 0, 0.5, 0.8792]], "relaxed_in": "r²SCAN", "starting_structure": "a calculated one from the Alexandria database"}, "ground_state": {"method": "r²SCAN", "program": "dft", "energy_above_hull_meV_per_atom": 39, "magnetic_order": "none"}, "notes_on_the_results": {"notes": ["The plasma frequency is 5.62 eV in the ab plane and 4.44 along c, with a root mean square of 5.26. On their own k-mesh, these sums have 0.39 states per eV and atom at the Fermi level.", "The resistivity times λ is 13.0 × 10⁻¹⁶ Ω m² in the ab plane and 21.2 along c, with a harmonic mean of 14.9."]}, "run_times": {"this_property": ["r²SCAN single point with band energies (10 atoms, 196 k-points, bands at 40 k-points): 16 s on 4 vCPUs (AMD EPYC).", "r²SCAN single point with band energies, 6 runs (10 atoms, 196 k-points): from 14 s (bands at 92 k-points) to 39 s (bands at 320 k-points) on 16 vCPUs (AMD EPYC), summing to 3.1 min.", "BoltzTraP2, band interpolation and Boltzmann transport, 4 runs (10 atoms): from 6 s (5 bands, 40 irreducible k-points) to 8 s (6 bands, 544 irreducible k-points) on 4 vCPUs (Intel Xeon), summing to 27 s.", "Together these used 53 vCPU-minutes."]}}